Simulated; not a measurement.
{"formula": "Ba5Ag4Zn", "space_group": "P4/mmm", "property": "orbital make-up of the electronic states", "method": {"name": "r²SCAN, with Löwdin's projections of the states", "program": "our DFT code", "known_error": "In our tests on 61 crystals, our DFT code and VASP agreed within 0.05 eV on a centre and 1 point on a share nine times in ten, but another choice of orbitals often changes a share by 10 to 60% of itself, and typically moves a centre by 0.1 eV, or by 0.3 for an early metal's d and 0.7 for a metal's p."}, "notes": ["Our DFT code projects the states on free atoms' orbitals, made orthogonal by Löwdin's method, and our own script averages over energy, so counts and shares are approximate.", "A shell's centre is the mean energy of the middle 80% of its filled states, over all its element's atoms, and its marks are the means around their 10% and 90% points. Its count includes its share of the bonds, so a formally empty shell has one too.", "In our tests against measurement (in arXiv:1505.05245 and arXiv:2007.11150), r²SCAN put the d states of Zn and Cd 1.6 to 3.2 eV too high.", "Energies are from the Fermi level, and states are counted down to −12 eV, or −17 for Ba 5p and Zn 3d. A shell may have gaps between its marks, so its centre is a mean and needn't be a level. Weight in a distant band can pull a mark far out, and the centre too.", "Densities of states are of both spins, and are converged to about 5%, except beside narrow peaks and in dips. Those at the Fermi level are averaged over about 0.1 eV, so beside a steep edge they take in its tail.", "The rest of the states lies in shells that aren't named, such as most elements' outer s, or in no orbital, as between the atoms. Most metals' empty p shells aren't projected on, so their neighbours' counts and shares take in part of that weight.", "The empty d shell of Ba is projected on for the shares, and not for the counts.", "The d shell of Ba is wide enough to take in part of the neighbours' states, so its weight at the Fermi level can be too high.", "These states are calculated without spin–orbit coupling, which would split Ba 5p."], "structure": {"cell": {"a": 4.08, "c": 20.395}, "sites": [["Ba", "1a", 0, 0, 0], ["Ba", "2g", 0, 0, 0.2001], ["Ba", "2g", 0, 0, 0.4014], ["Ag", "2h", 0.5, 0.5, 0.1003], ["Ag", "2h", 0.5, 0.5, 0.3], ["Zn", "1d", 0.5, 0.5, 0.5]], "relaxed_in": "r²SCAN", "starting_structure": "a calculated one from the Alexandria database"}, "values": {"filled_shells": {"Ba 5p": {"electrons_per_atom": 6.0, "centre_eV": -14.34, "lower_mark_eV": -14.7, "upper_mark_eV": -14.0}, "Ag 4d": {"electrons_per_atom": 9.9, "centre_eV": -4.88, "lower_mark_eV": -5.0, "upper_mark_eV": -4.7}, "Zn 3d": {"electrons_per_atom": 10.0, "centre_eV": -7.18, "lower_mark_eV": -7.2, "upper_mark_eV": -7.1}}, "states_at_the_fermi_level_per_eV_per_atom": 0.91, "mean_states_per_eV_per_atom_in_ranges_from_the_fermi_level": {"−1.5 to 0 eV": 0.4, "−0.3 to 0 eV": 0.85, "0 to 0.3 eV": 0.96, "0 to 1.5 eV": 0.93}, "shares_at_the_fermi_level_percent": {"Ba 5d": 66, "Ag 4d": 2, "the rest": 32}, "states_at_the_fermi_level_per_eV_per_atom_of_its_element": {"Ba 5d": 1.21, "Ag 4d": 0.035, "Zn 3d": 0.007}}, "ground_state": {"method": "r²SCAN", "program": "our DFT code", "energy_above_hull_meV_per_atom": 40, "magnetic_order": "none"}, "notes_on_the_results": {"notes": ["Within 1.5 eV of the Fermi level the density of states, per eV and atom and averaged over about 0.1 eV, is highest (1.51) at +1.20 eV. It stays above half of that from +0.83 to +1.43 eV. Within 1.5 eV of the Fermi level it is lowest (0.049) at the lower end of that range."]}, "run_times": {"this_property": ["Our DFT code, r²SCAN single point with density of states, 2 runs (10 atoms, 243 k-points, 1,024-point k-mesh for the density of states): 26 to 31 s each on 16 vCPUs (AMD EPYC).", "Of these, the runs added for the analysis of the shells (methods run: r²SCAN) used 8.3 vCPU-minutes.", "Of these, the runs added for the analysis of the Fermi level (methods run: r²SCAN) used 6.9 vCPU-minutes.", "A calculation may also rest on runs that weren't added for it."]}}